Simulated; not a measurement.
{"formula": "CaCuAlSi2", "space_group": "I-4m2", "property": "orbital make-up of the electronic states", "method": {"name": "r²SCAN, with Löwdin's projections of the states", "program": "our DFT code", "known_error": "In our tests on 61 crystals, our DFT code and VASP agreed within 0.05 eV on a centre and 1 point on a share nine times in ten, but another choice of orbitals often changes a share by 10 to 60% of itself, and typically moves a centre by 0.1 eV, or by 0.3 for an early metal's d and 0.7 for a metal's p."}, "notes": ["Our DFT code projects the states on free atoms' orbitals, made orthogonal by Löwdin's method, and our own script averages over energy, so counts and shares are approximate.", "A shell's centre is the mean energy of the middle 80% of its filled states, over all its element's atoms, and its marks are the means around their 10% and 90% points. Its count includes its share of the bonds, so a formally empty shell has one too.", "Energies are from the Fermi level, and states are counted down to −12 eV, or −17 for Al 3p and Si 3p. A shell may have gaps between its marks, so its centre is a mean and needn't be a level. Weight in a distant band can pull a mark far out, and the centre too.", "Densities of states are of both spins, and are converged to about 5%, except beside narrow peaks and in dips. Those at the Fermi level are averaged over about 0.1 eV, so beside a steep edge they take in its tail.", "The rest of the states lies in shells that aren't named, such as most elements' outer s, or in no orbital, as between the atoms. Most metals' empty p shells aren't projected on, so their neighbours' counts and shares take in part of that weight.", "The empty d shell of Ca is projected on for the shares, and not for the counts.", "The d shell of Ca is wide enough to take in part of the neighbours' states, so its weight at the Fermi level can be too high."], "values": {"filled_shells": {"Cu 3d": {"electrons_per_atom": 9.7, "centre_eV": -4.06, "lower_mark_eV": -4.9, "upper_mark_eV": -2.9}, "Al 3p": {"electrons_per_atom": 2.3, "centre_eV": -5.22, "lower_mark_eV": -10.1, "upper_mark_eV": -1.9}, "Si 3p": {"electrons_per_atom": 3.5, "centre_eV": -4.0, "lower_mark_eV": -7.5, "upper_mark_eV": -1.3}}, "states_at_the_fermi_level_per_eV_per_atom": 0.24, "mean_states_per_eV_per_atom_in_ranges_from_the_fermi_level": {"−1.5 to 0 eV": 0.2, "−0.3 to 0 eV": 0.19, "0 to 0.3 eV": 0.3, "0 to 1.5 eV": 0.39}, "shares_at_the_fermi_level_percent": {"Si 3p": 31, "Ca 3d": 22, "Al 3p": 10, "Cu 3d": 7, "the rest": 31}, "states_at_the_fermi_level_per_eV_per_atom_of_its_element": {"Ca 3d": 0.26, "Cu 3d": 0.084, "Al 3p": 0.12, "Si 3p": 0.18}}, "structure": {"cell": {"a": 4.114, "c": 10.223}, "sites": [["Ca", "2a", 0, 0, 0], ["Cu", "2c", 0, 0.5, 0.25], ["Al", "2d", 0, 0.5, 0.75], ["Si", "4e", 0, 0, 0.3846]], "relaxed_in": "r²SCAN", "starting_structure": "a calculated one from the Alexandria database"}, "ground_state": {"method": "r²SCAN", "program": "our DFT code", "energy_above_hull_meV_per_atom": 33, "magnetic_order": "none"}, "notes_on_the_results": {"notes": ["Within 1.5 eV of the Fermi level the density of states, per eV and atom and averaged over about 0.1 eV, is highest (0.50) at +1.30 eV. Within 1.5 eV of the Fermi level it is lowest (0.13) at −0.40 eV."]}, "run_times": {"this_property": ["Our DFT code, r²SCAN single point with density of states, 2 runs (5 atoms, 9×9×9 k-mesh, 17×17×17 k-mesh for the density of states): 34 to 35 s each on 4 vCPUs (AMD EPYC).", "Of these, the runs added for the analysis of the shells (methods run: r²SCAN) used 2.3 vCPU-minutes.", "Of these, the runs added for the analysis of the Fermi level (methods run: r²SCAN) used 2.3 vCPU-minutes.", "A calculation may also rest on runs that weren't added for it."]}}